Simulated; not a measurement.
{"formula": "YNiIn4", "space_group": "Cmcm", "property": "plasma frequency and Fermi velocity", "method": {"name": "r²SCAN", "program": "The DFT code and BoltzTraP2 26.3.1", "known_error": "In our tests on 28 metals, its plasma frequencies missed the measured ones by 13% in the median and were mostly too high, most of all in the magnets Fe and FeSn, at 1.7 and 2.6 times the measured."}, "notes": ["BoltzTraP2 interpolated the bands from 1010 irreducible k-points. The sums over the Fermi surface are at 300 K, without spin–orbit coupling. The plasma frequency is Drude's, unscreened. All electrons are taken to have one mean free path λ, which isn't calculated. Correlations that make electrons heavier are left out."], "values": {"plasma_frequency_eV": 4.24, "rms_fermi_velocity_1e5_m_per_s": 6.77, "resistivity_times_mean_free_path_1e-16_ohm_m2": 20.2, "lowest_plasma_frequency_eV": 3.21, "highest_plasma_frequency_eV": 5.03, "resistivity_times_mean_free_path_along_best_axis_1e-16_ohm_m2": 14.9, "resistivity_times_mean_free_path_along_worst_axis_1e-16_ohm_m2": 32.8}, "structure": {"cell": {"a": 4.366, "b": 16.377, "c": 7.305}, "sites": [["Y", "4c", 0, 0.3768, 0.25], ["Ni", "4c", 0, 0.7279, 0.25], ["In", "4a", 0, 0, 0], ["In", "4c", 0, 0.5715, 0.25], ["In", "8f", 0, 0.187, 0.0484]], "relaxed_in": "r²SCAN", "starting_structure": "a calculated one from the Open Quantum Materials Database"}, "ground_state": {"method": "r²SCAN", "program": "dft", "energy_above_hull_meV_per_atom": 19, "magnetic_order": "none"}, "notes_on_the_results": {"notes": ["The plasma frequency is 5.03 eV along a, 4.27 along c and 3.21 along b, with a root mean square of 4.24. On their own k-mesh, these sums have 0.33 states per eV and atom at the Fermi level.", "The resistivity times λ is 14.9 × 10⁻¹⁶ Ω m² along a, 19.5 along c and 32.8 along b, with a harmonic mean of 20.2."]}, "run_times": {"this_property": ["r²SCAN single point with band energies, 7 runs (12 atoms, 162 k-points): from 13 s (bands at 80 k-points) to 46 s (bands at 1,010 k-points) on 16 vCPUs (AMD EPYC), summing to 3.1 min.", "BoltzTraP2, band interpolation and Boltzmann transport, 4 runs (12 atoms, 7 bands): from 5 s (80 irreducible k-points) to 10 s (1,010 irreducible k-points) on 4 vCPUs (Intel Xeon), summing to 28 s.", "Together these used 51 vCPU-minutes."]}}